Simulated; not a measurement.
{"material": "amorphous SiO₂/largely crystalline HfO₂ with an oxide layer of 50% Sc and 50% Tc", "family": "dipole layers between amorphous silica and largely crystalline hafnia", "design": {"dopant": "Sc", "codopant": "Tc", "share": 50}, "added_cations_1e14_per_cm2": {"Sc": 3.63, "Tc": 3.63}, "method": "Learned potentials made this structure. NEP89 quenched the two films, and PET-MAD relaxed them, and then, with every mass set to 25 u, melted the middle of the stack at 5000 K, held it at 3200 K for 4.5 ps, cooled it to 1400 K in 9 ps and then to 100 K, and relaxed it. r²SCAN at 500 eV (PAW, Γ point, dipole correction) then relaxed it for up to 12 steps, towards 0.12 eV/Å. Atoms tagged 0 stayed where the potentials put them, and those tagged 2 moved as one body. The undoped stacks' and crystalline oxides' values were calculated beforehand in the DFT code, with the same PAW files. A threshold shift is the vacuum step of a blank, which is the same stack with a layer of HfO₂, less this stack's. In trials with Tc alone, no chain of bonds joined the silica to the hafnia in 8 of 11 cells. The shift of such a cell is that of two separate faces with the oxide between them, and not of a bonded gate stack.", "check_against_measurements": "This method missed its check: for six elements, differences between mean shifts were 0.32 V off, where 0.25 was allowed and predicting no change gives 0.44. That supports a large change's direction, and not its size. The other quantities are unchecked. Measured with Sc alone, in other stacks: −0.05 V for a whole film of its oxide, with fixed charge taken out (Adachi et al., ECS Transactions 11(4), 157, 2007). No measured shift was compared for Tc.", "limits": "There is no silicon channel, gate metal or fixed charge, and the layer was put at the interface by hand. The potentials have no explicit long-range electrostatics. PET-MAD's energies favour large dipoles more than r²SCAN's do, so it probably exaggerates differences between layers. The slab's free faces can set its gap. The melt's height is fixed by an assumed volume for each oxide, which the added thickness mostly repeats.", "note": "This is one small glass. Its step scatters from glass to glass by 0.6 to 1.2 V, depending on the layer, so only the mean of many is a prediction. A state's shares are as the DFT code divides it among the atoms, and another division would give other shares.", "zero_of_the_shifts": "The blank only adds HfO₂ to HfO₂, which should shift nothing, yet its vacuum step lies 0.26 ± 0.05 V from that of the stack with no layer, for an unknown cause. So the zero of these shifts is unsure by about that much, and those from the blank were mostly more negative than the measured ones. This layer's mean shift is negative from the blank and positive from the stack with no layer, so the calculation doesn't show which way it moves a threshold.", "threshold_shift_of_all_cells_V": {"mean": -0.241, "standard_error": 0.084, "cells": 105, "mean_from_the_stack_with_no_layer": 0.039}, "r2SCAN": {"vacuum_step_hafnia_less_silica_eV": -0.808, "slab_gap_eV": 0.96, "highest_filled_state_shares": {"Si": 0.0, "O": 0.95, "Hf": 0.05, "Tc": 0.0, "Sc": 0.0}, "lowest_empty_state_shares": {"Si": 0.0, "O": 0.45, "Hf": 0.02, "Tc": 0.5, "Sc": 0.02}, "threshold_shift_V": -0.611, "largest_force_left_eV_per_angstrom": 0.39, "dopants": {"Sc": {"effective_coordination_number": 4.62, "oxygen_bond_angstrom": 2.055, "share_of_its_oxygens_on_Si": 0.37, "share_of_its_oxygens_on_Hf": 0.32}, "Tc": {"effective_coordination_number": 4.15, "oxygen_bond_angstrom": 1.745, "share_of_its_oxygens_on_Si": 0.17, "share_of_its_oxygens_on_Hf": 0.28}}, "Si_O_Si_bridges": 43, "oxygens_on_one_Si": 10, "O_O_bonds": 0}, "structure_from_the_learned_potentials": {"cell_angstrom": [10.5, 10.5, 31.0], "elements": "Si O O Si Si Si Si O O Si Si O Si O O O O O O Si O O Si O O O O Si O Si O Si O O O O O O Si O O O Si O Si O Si Si O Si O Si Si O O Si O O O O O O O Si O Si O O O O O O O O O Hf Hf Hf O O O Hf O Hf O Hf O Hf Hf Hf O O O Hf O O Hf Hf O O Hf Hf O O O Hf O O Hf O O Hf O O O O O Hf Hf O O Hf O O Hf O O Hf Hf O O O O O O O O O O O Hf O O O O O O O O Tc Sc O O O O Tc O Sc O Sc Tc O O O O O Sc O O O Tc O", "tags": "0001100000110101011101100110010111110111010011111000110111100100101010101212122222122221221121121121212111221112112121221122122221112112112111221111111111111111111111111111", "positions_angstrom": [[0.76, 0.581, 6.139], [4.452, 4.374, 8.305], [8.65, 3.185, 7.028], [1.09, 3.167, 14.208], [9.895, 4.822, 10.734], [4.683, 7.5, 6.839], [5.706, 1.906, 6.232], [0.191, 9.733, 6.846], [2.17, 0.05, 5.487], [8.631, 1.666, 6.439], [6.211, 6.619, 10.785], [4.758, 7.326, 10.58], [9.533, 9.768, 7.988], [9.404, 6.099, 13.951], [4.379, 6.017, 6.226], [0.594, 3.884, 11.292], [1.183, 1.844, 7.064], [2.294, 3.064, 19.297], [8.498, 4.45, 11.49], [9.398, 1.318, 13.405], [5.341, 3.475, 5.967], [5.898, 0.028, 9.803], [6.914, 4.001, 11.692], [3.704, 10.429, 7.742], [3.813, 7.754, 8.194], [5.216, 0.553, 12.371], [10.372, 6.42, 10.809], [9.352, 4.511, 7.632], [2.787, 3.875, 6.328], [0.471, 6.197, 14.075], [4.206, 8.718, 5.848], [7.618, 1.691, 15.561], [10.185, 10.164, 9.435], [6.651, 4.352, 13.234], [1.289, 1.267, 10.954], [7.677, 7.653, 15.628], [7.197, 1.58, 5.689], [6.861, 7.08, 12.172], [3.275, 4.214, 9.477], [6.003, 4.987, 10.75], [8.646, 0.603, 7.682], [3.166, 3.541, 10.964], [1.56, 3.396, 7.276], [2.054, 3.38, 8.821], [3.41, 7.225, 9.701], [1.208, 4.783, 14.383], [0.873, 7.611, 11.412], [1.785, 2.774, 11.47], [2.169, 7.96, 10.454], [7.62, 7.162, 7.987], [9.89, 1.242, 5.446], [4.726, 0.668, 8.772], [5.538, 1.212, 10.932], [2.121, 2.64, 13.07], [8.622, 8.436, 7.984], [0.084, 0.105, 10.954], [7.167, 6.936, 9.508], [4.151, 1.528, 10.036], [1.385, 2.436, 15.648], [9.582, 4.357, 9.228], [0.354, 4.46, 6.997], [0.3, 9.122, 11.636], [4.675, 0.869, 5.512], [4.265, 4.461, 6.681], [9.405, 0.838, 11.841], [3.661, 10.243, 6.117], [2.816, 5.737, 9.648], [8.454, 5.859, 7.403], [1.246, 7.009, 12.897], [5.608, 1.663, 7.849], [6.525, 2.47, 11.18], [6.298, 7.531, 7.1], [3.48, 7.311, 16.286], [6.584, 1.564, 25.552], [10.159, 8.65, 21.919], [5.145, 1.563, 24.026], [6.141, 1.603, 20.125], [10.401, 5.058, 24.022], [6.258, 10.312, 23.739], [9.028, 5.057, 25.49], [3.732, 6.818, 23.546], [10.396, 1.562, 24.023], [7.313, 1.416, 18.412], [5.143, 8.564, 24.032], [3.73, 10.316, 23.544], [7.731, 10.311, 25.124], [8.99, 3.302, 23.538], [3.49, 6.686, 21.493], [7.734, 6.81, 25.124], [7.734, 3.307, 25.122], [2.348, 8.322, 21.327], [2.761, 10.017, 13.48], [3.772, 8.568, 25.504], [7.768, 10.034, 17.676], [7.579, 5.022, 21.686], [8.984, 6.812, 23.539], [3.545, 10.332, 21.345], [8.71, 10.256, 21.449], [1.332, 8.563, 25.551], [10.094, 7.085, 19.894], [2.481, 6.812, 25.128], [8.871, 3.41, 21.39], [6.267, 3.311, 23.731], [10.162, 1.589, 21.878], [4.85, 8.619, 21.902], [3.502, 3.37, 21.385], [1.017, 3.31, 23.731], [6.589, 5.058, 25.552], [0.874, 1.471, 20.154], [2.11, 10.329, 19.87], [4.932, 3.284, 19.919], [2.483, 3.31, 25.125], [1.622, 7.79, 18.235], [5.003, 10.339, 19.914], [1.01, 6.812, 23.738], [7.345, 6.774, 19.958], [1.008, 10.313, 23.738], [8.852, 6.728, 21.404], [2.479, 10.314, 25.128], [9.024, 8.562, 25.494], [4.786, 6.815, 19.984], [6.176, 8.437, 20.322], [3.774, 1.563, 25.5], [3.739, 3.309, 23.542], [6.151, 5.127, 20.211], [6.259, 6.813, 23.74], [1.337, 5.06, 25.551], [10.395, 8.563, 24.024], [5.15, 5.06, 24.027], [7.445, 3.585, 19.693], [1.023, 1.543, 17.894], [6.619, 8.209, 17.908], [8.98, 10.313, 23.537], [4.924, 5.023, 21.91], [4.875, 1.523, 21.868], [6.584, 8.562, 25.554], [2.367, 1.683, 21.536], [6.207, 5.826, 15.54], [1.331, 1.566, 25.552], [7.623, 1.556, 21.446], [0.742, 8.648, 20.158], [10.066, 5.009, 21.895], [3.777, 5.061, 25.496], [9.024, 1.557, 25.497], [9.053, 1.904, 16.392], [6.813, 2.992, 16.139], [10.12, 2.773, 13.657], [3.506, 3.469, 16.924], [5.102, 9.117, 14.512], [4.332, 10.463, 13.867], [0.146, 0.564, 16.167], [9.899, 2.89, 19.615], [1.952, 9.613, 16.2], [2.453, 5.048, 21.222], [7.876, 1.606, 13.954], [7.128, 6.713, 16.972], [10.092, 10.342, 19.954], [5.384, 4.223, 16.426], [4.284, 1.194, 15.022], [7.428, 6.118, 13.758], [1.958, 7.945, 16.559], [0.801, 7.093, 15.498], [5.971, 5.387, 17.922], [7.596, 8.508, 21.79], [10.159, 0.249, 14.327], [7.517, 9.881, 19.748], [8.536, 2.95, 18.144], [6.973, 0.285, 16.022], [0.893, 4.467, 17.424], [8.54, 5.926, 17.442], [1.89, 3.13, 17.545], [9.595, 9.733, 17.217]]}, "structure_after_r2SCAN": {"cell_angstrom": [10.5, 10.5, 31.0], "elements": "Si O O Si Si Si Si O O Si Si O Si O O O O O O Si O O Si O O O O Si O Si O Si O O O O O O Si O O O Si O Si O Si Si O Si O Si Si O O Si O O O O O O O Si O Si O O O O O O O O O Hf Hf Hf O O O Hf O Hf O Hf O Hf Hf Hf O O O Hf O O Hf Hf O O Hf Hf O O O Hf O O Hf O O Hf O O O O O Hf Hf O O Hf O O Hf O O Hf Hf O O O O O O O O O O O Hf O O O O O O O O Tc Sc O O O O Tc O Sc O Sc Tc O O O O O Sc O O O Tc O", "tags": "0001100000110101011101100110010111110111010011111000110111100100101010101212122222122221221121121121212111221112112121221122122221112112112111221111111111111111111111111111", "positions_angstrom": [[0.76, 0.581, 6.139], [4.452, 4.374, 8.305], [8.65, 3.185, 7.028], [1.096, 3.041, 14.152], [9.896, 4.805, 10.736], [4.683, 7.5, 6.839], [5.706, 1.906, 6.232], [0.191, 9.733, 6.846], [2.17, 0.05, 5.487], [8.631, 1.666, 6.439], [6.232, 6.525, 10.786], [4.781, 7.238, 10.578], [9.533, 9.768, 7.988], [9.488, 5.902, 13.679], [4.379, 6.017, 6.226], [0.601, 3.864, 11.279], [1.183, 1.844, 7.064], [2.255, 2.819, 19.169], [8.498, 4.4, 11.489], [9.432, 1.191, 13.322], [5.341, 3.475, 5.967], [5.913, -0.029, 9.753], [6.931, 3.894, 11.66], [3.704, 10.429, 7.742], [3.813, 7.754, 8.194], [5.277, 0.438, 12.354], [10.388, 6.4, 10.8], [9.352, 4.511, 7.632], [2.787, 3.875, 6.328], [0.521, 6.049, 13.954], [4.206, 8.718, 5.848], [7.689, 1.384, 15.474], [10.227, 10.117, 9.411], [6.632, 4.144, 13.221], [1.318, 1.242, 10.902], [7.973, 6.891, 15.717], [7.197, 1.58, 5.689], [6.864, 6.916, 12.203], [3.276, 4.221, 9.463], [6.019, 4.891, 10.733], [8.646, 0.603, 7.682], [3.188, 3.53, 10.935], [1.56, 3.396, 7.276], [2.054, 3.38, 8.821], [3.436, 7.205, 9.692], [1.248, 4.656, 14.356], [0.914, 7.574, 11.392], [1.797, 2.756, 11.409], [2.211, 7.952, 10.452], [7.62, 7.162, 7.987], [9.89, 1.242, 5.446], [4.726, 0.668, 8.772], [5.591, 1.124, 10.901], [2.147, 2.606, 13.0], [8.622, 8.436, 7.984], [0.131, 0.062, 10.915], [7.178, 6.887, 9.51], [4.174, 1.474, 10.077], [1.42, 2.231, 15.533], [9.582, 4.357, 9.228], [0.354, 4.46, 6.997], [0.357, 9.092, 11.628], [4.675, 0.869, 5.512], [4.265, 4.461, 6.681], [9.422, 0.788, 11.744], [3.661, 10.243, 6.117], [2.798, 5.735, 9.625], [8.454, 5.859, 7.403], [1.34, 6.929, 12.852], [5.608, 1.663, 7.849], [6.583, 2.365, 11.139], [6.298, 7.531, 7.1], [3.449, 7.05, 16.025], [6.575, 1.114, 25.36], [10.146, 8.2, 21.718], [5.137, 1.113, 23.834], [6.158, 1.177, 19.92], [10.392, 4.608, 23.83], [6.249, 9.862, 23.547], [9.02, 4.607, 25.298], [3.723, 6.368, 23.355], [10.387, 1.113, 23.831], [7.363, 1.001, 18.231], [5.134, 8.114, 23.84], [3.721, 9.866, 23.352], [7.722, 9.862, 24.932], [8.981, 2.853, 23.347], [3.482, 6.251, 21.313], [7.725, 6.361, 24.932], [7.726, 2.858, 24.93], [2.345, 7.881, 21.125], [2.74, 10.56, 13.532], [3.764, 8.118, 25.312], [7.816, 9.624, 17.517], [7.554, 4.609, 21.495], [8.975, 6.363, 23.347], [3.555, 9.896, 21.142], [8.694, 9.805, 21.265], [1.323, 8.113, 25.359], [10.089, 6.679, 19.654], [2.472, 6.363, 24.936], [8.852, 2.966, 21.213], [6.258, 2.861, 23.539], [10.154, 1.153, 21.684], [4.848, 8.174, 21.689], [3.499, 2.934, 21.234], [1.009, 2.861, 23.539], [6.581, 4.609, 25.36], [0.841, 1.042, 19.972], [2.101, 9.908, 19.681], [4.897, 2.842, 19.736], [2.474, 2.861, 24.933], [1.683, 7.489, 18.063], [5.006, 9.892, 19.704], [1.001, 6.363, 23.546], [7.345, 6.289, 19.658], [0.999, 9.864, 23.546], [8.862, 6.277, 21.179], [2.47, 9.864, 24.936], [9.016, 8.113, 25.302], [4.788, 6.353, 19.792], [6.164, 7.991, 20.098], [3.765, 1.113, 25.308], [3.73, 2.859, 23.351], [6.117, 4.663, 20.057], [6.25, 6.364, 23.548], [1.328, 4.61, 25.359], [10.386, 8.114, 23.832], [5.141, 4.61, 23.835], [7.388, 3.11, 19.568], [1.152, 1.21, 17.725], [6.655, 7.755, 17.712], [8.972, 9.864, 23.345], [4.914, 4.584, 21.728], [4.872, 1.074, 21.666], [6.576, 8.112, 25.362], [2.359, 1.26, 21.318], [6.16, 5.534, 15.431], [1.323, 1.116, 25.361], [7.614, 1.093, 21.264], [0.736, 8.232, 19.983], [10.045, 4.568, 21.682], [3.769, 4.612, 25.304], [9.015, 1.108, 25.305], [9.124, 1.622, 16.273], [6.882, 2.675, 16.081], [10.125, 2.655, 13.606], [3.418, 3.426, 16.812], [4.818, 9.493, 14.766], [4.337, 10.837, 13.906], [0.205, 0.298, 16.042], [9.875, 2.472, 19.43], [2.012, 9.397, 16.052], [2.447, 4.614, 21.07], [7.903, 1.408, 13.862], [7.14, 6.092, 17.033], [10.079, 9.922, 19.769], [5.325, 3.765, 15.89], [4.515, 1.768, 14.846], [7.503, 5.901, 13.743], [1.973, 7.724, 16.395], [0.717, 6.95, 15.398], [5.831, 4.906, 17.649], [7.582, 8.022, 21.555], [10.221, 0.092, 14.177], [7.518, 9.445, 19.559], [8.495, 2.7, 17.962], [7.074, -0.056, 15.853], [0.758, 4.114, 17.326], [8.412, 5.0, 17.456], [1.883, 2.884, 17.454], [9.657, 9.422, 17.035]]}, "run_times": ["melt and quench of 2 cells with the learned potential PET-MAD, 64 runs (172 atoms): 2,296 to 7,483 s each on 4 vCPUs (AMD EPYC, Intel Xeon).", "r²SCAN relaxation, 128 runs (172 atoms): 174 to 1,281 s each on 16 vCPUs (AMD EPYC, Intel Xeon).", "HSE06 single point, 4 runs (172 atoms): 741 to 2,002 s each on 16 vCPUs (AMD EPYC, Intel Xeon)."]}